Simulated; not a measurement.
{"formula": "Cs2NaCoF6", "space_group": "C2/m", "property": "electric field gradients and quadrupole couplings", "method": {"name": "r²SCAN+U (U = 2.3 eV on Co)", "program": "dft", "known_error": "In our tests on 74 crystals, none a known magnet or with a U, 83 quadrupole couplings lay typically 10% from the measured ones, but small ones can be far off, and in four salts with nearly degenerate d orbitals Fe's Mössbauer splittings were mostly 1.6 to 3 times too large."}, "notes": ["The gradients are for atoms at rest. Vzz is the tensor's principal value of largest size. A coupling is the size of eQVzz/h, for the isotope's tabulated quadrupole moment Q (Stone, IAEA, INDC(NDS)-0833, 2021). A site's number counts its element's sites in the structure's order.", "The gradients are those of the magnetic state, whose order, uneven filling of the orbitals or slight distortion can give a site a gradient or an asymmetry that the structure's symmetry forbids. Where it makes a site's atoms differ, the largest is given. An NQR line leaves out the hyperfine field of that order, which would split it.", "The remaining notes are on the crystal's structure and ground state.", "In our tests on five chlorides and bromides, the gap in r²SCAN with a U was up to 1.5 eV too narrow. We have tested no fluoride, whose gap may be several eV too narrow.", "r²SCAN+U can choose the wrong magnetic order, or give one to a crystal that really has none.", "With a U, an order of the d orbitals can distort a crystal far more than it really does."], "caution": "The crystal's structure or ground state is in some doubt; see the notes after the results.", "values": {"sites": {"Cs1": {"Vzz_1e21_V_per_m2": 0.35, "asymmetry": 0.41, "isotope": "133Cs", "quadrupole_coupling_size_MHz": 0.029, "highest_NQR_line_MHz": 0.006}, "Cs2": {"Vzz_1e21_V_per_m2": 2.31, "asymmetry": 0.01, "isotope": "133Cs", "quadrupole_coupling_size_MHz": 0.192, "highest_NQR_line_MHz": 0.041}, "Na": {"Vzz_1e21_V_per_m2": -0.24, "asymmetry": 0.12, "Vzz_axis": "towards a neighbouring F", "isotope": "23Na", "quadrupole_coupling_size_MHz": 0.602, "highest_NQR_line_MHz": 0.302}, "Co1": {"Vzz_1e21_V_per_m2": 23.0, "asymmetry": 0.22, "isotope": "59Co", "quadrupole_coupling_size_MHz": 233, "highest_NQR_line_MHz": 49.8}, "Co2": {"Vzz_1e21_V_per_m2": 23.9, "asymmetry": 0.11, "isotope": "59Co", "quadrupole_coupling_size_MHz": 243, "highest_NQR_line_MHz": 52.0}, "F1": {"Vzz_1e21_V_per_m2": 7.77, "asymmetry": 0.28}, "F2": {"Vzz_1e21_V_per_m2": 7.3, "asymmetry": 0.21}, "F3": {"Vzz_1e21_V_per_m2": 8.09, "asymmetry": 0.15}, "F4": {"Vzz_1e21_V_per_m2": 7.63, "asymmetry": 0.2}}}, "structure": {"cell": {"a": 10.819, "b": 6.239, "c": 10.679, "beta": 109.71}, "sites": [["Cs", "4i", 0.1302, 0, 0.3828], ["Cs", "4i", 0.2811, 0, 0.848], ["Na", "4i", 0.4056, 0, 0.2111], ["Co", "2a", 0, 0, 0], ["Co", "2d", 0, 0.5, 0.5], ["F", "4i", 0.1864, 0, 0.1093], ["F", "4i", 0.3947, 0, 0.6166], ["F", "8j", 0.0361, 0.2223, 0.8929], ["F", "8j", 0.1066, 0.2843, 0.6132]], "relaxed_in": "r²SCAN+U (U = 2.3 eV on Co)", "starting_structure": "a calculated one from the Materials Project"}, "ground_state": {"method": "r²SCAN+U", "program": "dft", "energy_above_hull_meV_per_atom": 0, "magnetic_order": "ferromagnetic", "kind_of_order_is_decided_in_this_method": false}, "notes_on_the_results": {"notes": ["The remaining notes are on the crystal's structure and ground state.", "The crystal's structure is within 0.1 Å of space group R-3m.", "The crystal's relaxation began in space group R-3m with 20 atoms in the primitive cell, and didn't keep that symmetry.", "The magnetic order is undecided, since the lowest states are too close to rank with confidence.", "The electrons with a U may settle in several states, and this is the lowest that a search found in this cell."]}, "run_times": {"this_property": ["r²SCAN+U single point with electric field gradients (20 atoms, 108 k-points, spin-polarised): 23 s on 16 vCPUs (AMD EPYC)."]}}